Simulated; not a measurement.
{"formula": "Hf4Rh5Ir", "space_group": "C2/m", "property": "orbital make-up of the electronic states", "method": {"name": "r²SCAN, with Löwdin's projections of the states", "program": "our DFT code", "known_error": "In our tests on 61 crystals, our DFT code and VASP agreed within 0.05 eV on a centre and 1 point on a share nine times in ten, but another choice of orbitals often changes a share by 10 to 60% of itself, and typically moves a centre by 0.1 eV, or by 0.3 for an early metal's d and 0.7 for a metal's p."}, "notes": ["Our DFT code projects the states on free atoms' orbitals, made orthogonal by Löwdin's method, and our own script averages over energy, so counts and shares are approximate.", "A shell's centre is the mean energy of the middle 80% of its filled states, over all its element's atoms, and its marks are the means around their 10% and 90% points. Its count includes its share of the bonds, so a formally empty shell has one too.", "Energies are from the Fermi level, and states are counted down to −12 eV, or −17 for Hf 5d. A shell may have gaps between its marks, so its centre is a mean and needn't be a level. Weight in a distant band can pull a mark far out, and the centre too.", "Densities of states are of both spins, and are converged to about 5%, except beside narrow peaks and in dips. Those at the Fermi level are averaged over about 0.1 eV, so beside a steep edge they take in its tail.", "The rest of the states lies in shells that aren't named, such as most elements' outer s, or in no orbital, as between the atoms. Most metals' empty p shells aren't projected on, so their neighbours' counts and shares take in part of that weight.", "These states are calculated without spin–orbit coupling, which would split Hf 5d and Ir 5d."], "structure": {"cell": {"a": 14.717, "b": 4.264, "c": 5.587, "beta": 110.84}, "sites": [["Hf", "4i", 0.1968, 0, 0.6247], ["Hf", "4i", 0.4183, 0, 0.1601], ["Rh", "2a", 0, 0, 0], ["Rh", "4i", 0.2052, 0, 0.1197], ["Rh", "4i", 0.3859, 0, 0.6505], ["Ir", "2c", 0, 0, 0.5]], "relaxed_in": "r²SCAN", "starting_structure": "a calculated one from the Alexandria database"}, "values": {"filled_shells": {"Hf 5d": {"electrons_per_atom": 2.8, "centre_eV": -3.29, "lower_mark_eV": -5.1, "upper_mark_eV": -1.0}, "Rh 4d": {"electrons_per_atom": 8.3, "centre_eV": -2.99, "lower_mark_eV": -4.7, "upper_mark_eV": -1.2}, "Ir 5d": {"electrons_per_atom": 8.0, "centre_eV": -3.18, "lower_mark_eV": -4.9, "upper_mark_eV": -1.2}}, "states_at_the_fermi_level_per_eV_per_atom": 0.36, "mean_states_per_eV_per_atom_in_ranges_from_the_fermi_level": {"−1.5 to 0 eV": 0.64, "−0.3 to 0 eV": 0.42, "0 to 0.3 eV": 0.35, "0 to 1.5 eV": 0.6}, "shares_at_the_fermi_level_percent": {"Rh 4d": 42, "Hf 5d": 31, "Ir 5d": 8, "the rest": 19}, "states_at_the_fermi_level_per_eV_per_atom_of_its_element": {"Hf 5d": 0.27, "Rh 4d": 0.3, "Ir 5d": 0.3}}, "ground_state": {"method": "r²SCAN", "program": "our DFT code", "energy_above_hull_meV_per_atom": 12, "magnetic_order": "none"}, "notes_on_the_results": {"notes": ["Within 1.5 eV of the Fermi level the density of states, per eV and atom and averaged over about 0.1 eV, is highest (1.12) at the lower end of that range. Within 1.5 eV of the Fermi level it is lowest (0.33) at +0.40 eV."]}, "run_times": {"this_property": ["Our DFT code, r²SCAN single point with density of states (10 atoms, 567 k-points, 3,328-point k-mesh for the density of states): 82 s on 16 vCPUs (AMD EPYC)."]}}